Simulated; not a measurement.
{"formula": "Cs3RuO3", "space_group": "Cmcm", "property": "Bader charges", "method": {"name": "r²SCAN+rVV10, with Bader's analysis of the density", "program": "our DFT code", "known_error": "In our tests on over 100 crystals, our DFT code's and VASP's mean charges of an element differed by 0.01 e in the median, and by about 0.3 e at most, in perchlorates, where our DFT code's match a calculation with all the electrons."}, "notes": ["Sites are numbered by element in the order of the structure's list, and are given only where an element's atoms differ by 0.05 e or more.", "A Bader charge is not an oxidation state: in a salt it's usually smaller, and in an alloy it also counts how the atoms share the space.", "Our own script averages the atoms' charges, and gives any maximum of the density on a bond between two like atoms of a non-metal or metalloid to those atoms.", "The remaining notes are on the crystal's structure and ground state.", "Without a U, the gap in r²SCAN+rVV10 of a compound with moments on an open d shell can be several times too narrow.", "r²SCAN+rVV10 can choose the wrong magnetic order, or give one to a crystal that really has none."], "caution": "The crystal's structure or ground state is in some doubt; see the notes after the results.", "structure": {"cell": {"a": 9.69, "b": 11.914, "c": 6.077}, "sites": [["Cs", "4c", 0, 0.1097, 0.25], ["Cs", "8g", 0.1984, 0.3882, 0.25], ["Ru", "4c", 0, 0.7047, 0.25], ["O", "4c", 0, 0.8617, 0.25], ["O", "8g", 0.1708, 0.6443, 0.25]], "relaxed_in": "r²SCAN+rVV10", "starting_structure": "a calculated one from the Alexandria database"}, "values": {"mean_charges_e": {"Cs": 0.8, "Ru": 1.01, "O": -1.13}, "charges_of_unlike_sites_e": {"O1": -1.17, "O2": -1.11}, "mean_basin_volumes_Å3": {"Cs": 34.2, "Ru": 22.3, "O": 16.9}}, "ground_state": {"method": "r²SCAN+rVV10", "program": "our DFT code", "energy_above_hull_meV_per_atom": 0, "magnetic_order": "antiferromagnetic"}, "notes_on_the_results": {"notes": ["The remaining notes are on the crystal's structure and ground state.", "The crystal's relaxation began in space group P2_1/m with 14 atoms in the primitive cell, and ended within 0.03 Å of the higher symmetry of space group Cmcm.", "An estimate puts this formula's other structure higher. It rests on a stored DFT result in our DFT code's r²SCAN, shifted by a fit to the scale of our DFT code's r²SCAN+rVV10. Only the shift depends on a structure that a learned potential relaxed.", "The ground state leaves out spin–orbit coupling, which is strong on Ru, and can change or remove the moments, and with them the order and any gap."]}, "run_times": {"this_property": ["Our DFT code, r²SCAN+rVV10 single point with Bader charges (28 atoms, 60 k-points, spin-polarised): 2.1 min on 16 vCPUs (Intel Xeon)."]}}